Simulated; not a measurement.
{"material": "amorphous SiO₂/largely crystalline HfO₂ with an oxide layer of 75% Sc and 25% Gd", "family": "dipole layers between amorphous silica and largely crystalline hafnia", "design": {"dopant": "Sc", "codopant": "Gd", "share": 25}, "added_cations_1e14_per_cm2": {"Gd": 1.81, "Sc": 5.44}, "method": "Learned potentials made this structure. NEP89 quenched the two films, and PET-MAD relaxed them, and then, with every mass set to 25 u, melted the middle of the stack at 5000 K, held it at 3200 K for 4.5 ps, cooled it to 1400 K in 9 ps and then to 100 K, and relaxed it. r²SCAN in VASP at 420 eV (PAW, Γ point, dipole correction) then relaxed it for up to 12 steps, towards 0.12 eV/Å. Atoms tagged 0 stayed where the potentials put them, and those tagged 2 moved as one body. A threshold shift is the vacuum step of a blank, which is the same stack with a layer of HfO₂, less this stack's. The learned potential is poor for open 4f shells, so it melted Y in place of Gd, and only the DFT relaxation tells the two apart. There Gd is trivalent, with its 4f electrons held in the core, so their levels are left out of the gap. Our DFT code has no PAW file of Eu, Gd or Yb with 4f in the core, so VASP calculated these cells. The undoped ones are our DFT code's.", "check_against_measurements": "This method missed its check: for six elements, differences between mean shifts were 0.32 V off, where 0.25 was allowed and predicting no change gives 0.44. That supports a large change's direction, and not its size. The other quantities are unchecked. Measured with Gd alone, in other stacks: about −0.35 V from a cap of unknown dose, though +0.11 V without the gate's silicon overlayer (Caraveo-Frescas et al., Applied Physics Letters, 2012). Measured with Sc alone, in other stacks: −0.05 V for a whole film of its oxide, with fixed charge taken out (Adachi et al., ECS Transactions 11(4), 157, 2007).", "limits": "There is no silicon channel, gate metal or fixed charge, and the layer was put at the interface by hand. The potentials have no explicit long-range electrostatics. PET-MAD's energies favour large dipoles more than r²SCAN's do, so it probably exaggerates differences between layers. The slab's free faces can set its gap. The melt's height is fixed by an assumed volume for each oxide, which the added thickness mostly repeats.", "note": "This is one small glass. Its step scatters from glass to glass by 0.6 to 1.2 V, depending on the layer, so only the mean of many is a prediction. A state's shares are of its weight inside VASP's PAW spheres, and another division would give other shares.", "zero_of_the_shifts": "The blank only adds HfO₂ to HfO₂, which should shift nothing, yet its vacuum step lies 0.26 ± 0.05 V from that of the stack with no layer, for an unknown cause. So the zero of these shifts is unsure by about that much, and those from the blank were mostly more negative than the measured ones.", "threshold_shift_of_all_cells_V": {"mean": -0.302, "standard_error": 0.073, "cells": 128, "mean_from_the_stack_with_no_layer": -0.037}, "r2SCAN": {"vacuum_step_hafnia_less_silica_eV": -0.515, "slab_gap_eV": 4.468, "highest_filled_state_shares": {"O": 0.91, "Si": 0.0, "Hf": 0.03, "Sc": 0.05, "Gd": 0.01}, "lowest_empty_state_shares": {"O": 0.15, "Si": 0.02, "Hf": 0.73, "Sc": 0.08, "Gd": 0.01}, "threshold_shift_V": -0.219, "largest_force_left_eV_per_angstrom": 0.104, "dopants": {"Gd": {"effective_coordination_number": 6.49, "oxygen_bond_angstrom": 2.334, "share_of_its_oxygens_on_Si": 0.4, "share_of_its_oxygens_on_Hf": 0.73}, "Sc": {"effective_coordination_number": 5.18, "oxygen_bond_angstrom": 2.085, "share_of_its_oxygens_on_Si": 0.5, "share_of_its_oxygens_on_Hf": 0.62}}, "Si_O_Si_bridges": 41, "oxygens_on_one_Si": 14, "O_O_bonds": 0}, "structure_from_the_learned_potentials": {"cell_angstrom": [10.5, 10.5, 29.0], "elements": "O O Si O O O O O O O Si O O O Si Si O O Si Si O O Si Si O O Si O Si Si O Si Si Si Si Si O Si Si O Si O Si O O O O O Si O O O O O O Si O O O O O O O Si O O Si O O O O O O Hf Hf Hf O O O Hf O O O O O Hf O O O Hf Hf Hf O O O Hf O O O O O Hf O O O O O O O Hf O O O O Hf O Hf O O Hf Hf O O O Hf O O O O O Hf O Hf Hf Hf Hf O Hf O O O Hf O Hf O Sc Gd O O Sc O O O O O O Sc Sc O O Sc Sc O Gd", "tags": "10100010110100101111011010000011100011111111101011110000100000100001011122112221211122111112122221211212212122121111121221112222222111121112222111111111111111111111", "positions_angstrom": [[8.453, 8.817, 10.205], [10.096, 2.97, 6.25], [2.184, 0.312, 11.361], [10.276, 7.886, 8.373], [8.275, 9.634, 7.73], [0.673, 5.413, 7.492], [8.155, 4.634, 10.63], [6.567, 9.819, 5.585], [1.297, 6.337, 9.94], [1.003, 1.037, 12.206], [7.968, 6.648, 6.599], [8.619, 7.056, 15.941], [10.433, 0.871, 7.794], [6.603, 4.826, 8.591], [4.146, 9.168, 13.237], [10.237, 1.318, 6.24], [9.165, 0.927, 15.671], [9.066, 0.04, 12.135], [5.443, 3.744, 12.942], [2.196, 5.348, 10.897], [8.426, 7.992, 5.743], [3.287, 1.43, 10.96], [9.291, 5.979, 14.994], [3.906, 7.888, 8.149], [3.6, 6.162, 11.008], [9.047, 0.356, 5.615], [1.273, 0.52, 8.625], [5.052, 3.951, 6.769], [8.095, 9.594, 6.117], [8.754, 8.41, 8.682], [5.787, 3.954, 11.315], [4.737, 7.246, 10.869], [3.058, 2.513, 9.78], [2.573, 0.771, 6.086], [4.541, 2.48, 7.22], [5.128, 10.182, 6.25], [3.008, 9.733, 12.209], [9.937, 1.435, 12.115], [8.844, 8.919, 11.796], [9.322, 4.407, 15.526], [6.611, 4.925, 10.259], [4.92, 7.965, 12.339], [2.593, 4.389, 13.816], [2.712, 3.98, 10.27], [1.852, 5.306, 12.544], [2.347, 10.496, 7.521], [6.115, 2.42, 13.624], [4.578, 6.407, 8.0], [9.49, 3.761, 10.263], [0.102, 4.536, 11.106], [6.173, 6.462, 10.693], [9.462, 2.214, 10.783], [7.896, 7.128, 8.168], [5.435, 1.147, 6.932], [3.135, 2.264, 6.424], [9.962, 4.317, 7.212], [5.374, 10.017, 13.846], [4.354, 2.448, 8.827], [2.32, 7.533, 7.91], [6.473, 6.124, 6.242], [8.878, 5.3, 6.489], [1.109, 0.936, 5.405], [4.321, 8.297, 9.691], [0.96, 6.769, 8.385], [9.624, 3.639, 8.659], [4.681, 8.892, 7.135], [5.628, 5.337, 7.392], [1.721, 2.037, 9.02], [3.78, 10.468, 5.326], [7.654, 8.666, 12.859], [9.436, 2.186, 13.446], [1.415, 10.181, 10.018], [5.758, 5.7, 21.663], [7.013, 2.198, 23.245], [5.31, 5.328, 16.067], [6.364, 2.051, 19.604], [8.481, 5.702, 21.85], [5.759, 2.198, 21.663], [5.721, 0.449, 23.62], [0.38, 9.146, 19.507], [5.719, 7.455, 23.619], [4.656, 0.323, 19.996], [5.807, 5.11, 13.785], [7.013, 8.985, 17.491], [0.466, 3.95, 23.611], [9.597, 7.45, 22.138], [2.353, 1.918, 18.726], [9.567, 9.185, 17.932], [5.022, 2.088, 18.135], [3.576, 0.435, 18.245], [10.291, 2.67, 15.346], [7.015, 9.197, 23.245], [7.076, 7.382, 19.638], [3.233, 2.201, 21.859], [5.761, 9.195, 21.661], [9.595, 3.95, 22.137], [0.467, 0.45, 23.612], [6.8, 5.893, 17.614], [8.483, 9.199, 21.851], [4.486, 4.058, 20.026], [4.54, 7.433, 20.045], [4.345, 7.453, 22.149], [5.741, 7.313, 15.315], [8.162, 7.448, 23.668], [2.907, 3.95, 23.671], [1.652, 7.304, 19.709], [5.719, 3.952, 23.62], [7.851, 2.009, 18.138], [8.16, 3.95, 23.663], [1.758, 9.199, 23.245], [9.8, 3.92, 20.018], [0.465, 7.45, 23.612], [4.024, 0.488, 16.305], [6.662, 0.47, 15.952], [5.808, 5.667, 19.495], [1.661, 4.34, 18.997], [0.496, 2.426, 19.301], [0.509, 5.694, 21.655], [7.004, 4.003, 19.545], [1.759, 5.698, 23.243], [7.014, 5.7, 23.244], [9.666, 7.518, 19.978], [7.228, 0.151, 19.518], [6.562, 3.772, 16.16], [9.596, 0.451, 22.139], [3.231, 9.203, 21.859], [2.906, 0.451, 23.674], [3.231, 5.702, 21.857], [0.506, 2.198, 21.657], [8.162, 0.449, 23.666], [4.347, 0.451, 22.15], [10.243, 0.561, 19.862], [8.363, 7.42, 17.989], [8.208, 0.207, 17.378], [5.989, 9.08, 19.515], [4.347, 3.952, 22.148], [2.118, 9.553, 18.594], [3.133, 7.573, 18.45], [4.28, 5.802, 17.957], [0.508, 9.195, 21.657], [8.479, 2.199, 21.85], [1.76, 2.2, 23.243], [2.905, 7.45, 23.672], [0.362, 5.71, 19.566], [0.29, 6.362, 14.445], [3.448, 3.731, 18.343], [8.236, 4.078, 17.651], [10.115, 7.966, 11.995], [3.215, 5.56, 14.76], [10.243, 6.075, 12.431], [9.605, 5.799, 18.04], [1.474, 3.426, 14.503], [3.359, 8.604, 14.52], [4.562, 9.005, 17.945], [4.003, 3.708, 16.355], [10.401, 2.662, 17.378], [6.644, 7.017, 13.596], [5.319, 9.355, 15.958], [2.013, 7.209, 16.905], [8.506, 5.968, 13.532], [2.088, 7.154, 15.05], [5.268, 2.187, 16.052], [3.804, 3.566, 13.108], [7.464, 0.698, 13.923]]}, "structure_after_r2SCAN": {"cell_angstrom": [10.5, 10.5, 29.0], "elements": "O O Si O O O O O O O Si O O O Si Si O O Si Si O O Si Si O O Si O Si Si O Si Si Si Si Si O Si Si O Si O Si O O O O O Si O O O O O O Si O O O O O O O Si O O Si O O O O O O Hf Hf Hf O O O Hf O O O O O Hf O O O Hf Hf Hf O O O Hf O O O O O Hf O O O O O O O Hf O O O O Hf O Hf O O Hf Hf O O O Hf O O O O O Hf O Hf Hf Hf Hf O Hf O O O Hf O Hf O Sc Gd O O Sc O O O O O O Sc Sc O O Sc Sc O Gd", "tags": "10100010110100101111011010000011100011111111101011110000100000100001011122112221211122111112122221211212212122121111121221112222222111121112222111111111111111111111", "positions_angstrom": [[8.397, 8.808, 10.185], [10.096, 2.97, 6.25], [2.119, 0.321, 11.324], [10.276, 7.886, 8.373], [8.275, 9.634, 7.73], [0.673, 5.413, 7.492], [8.145, 4.599, 10.607], [6.567, 9.819, 5.585], [1.222, 6.306, 9.947], [0.947, 1.064, 12.163], [7.968, 6.648, 6.599], [8.147, 6.99, 15.477], [10.433, 0.871, 7.794], [6.603, 4.826, 8.591], [4.051, 9.162, 13.108], [10.237, 1.318, 6.24], [8.936, 0.977, 15.484], [9.054, 0.011, 12.083], [5.325, 3.81, 12.843], [2.228, 5.372, 10.855], [8.426, 7.992, 5.743], [3.252, 1.423, 10.956], [9.064, 5.924, 14.702], [3.906, 7.888, 8.149], [3.617, 6.182, 10.882], [9.047, 0.356, 5.615], [1.273, 0.52, 8.625], [5.052, 3.951, 6.769], [8.095, 9.594, 6.117], [8.754, 8.41, 8.682], [5.71, 3.979, 11.23], [4.768, 7.261, 10.824], [3.056, 2.518, 9.78], [2.573, 0.771, 6.086], [4.541, 2.48, 7.22], [5.128, 10.182, 6.25], [2.902, 9.662, 12.078], [9.872, 1.414, 12.016], [8.806, 8.913, 11.769], [9.064, 4.38, 15.252], [6.611, 4.939, 10.243], [4.873, 7.962, 12.288], [2.477, 4.443, 13.751], [2.711, 3.991, 10.241], [1.805, 5.404, 12.459], [2.347, 10.496, 7.521], [5.943, 2.468, 13.521], [4.578, 6.407, 8.0], [9.45, 3.68, 10.246], [0.092, 4.362, 11.107], [6.2, 6.486, 10.652], [9.376, 2.103, 10.645], [7.896, 7.128, 8.168], [5.435, 1.147, 6.932], [3.135, 2.264, 6.424], [9.962, 4.317, 7.212], [5.239, 10.089, 13.649], [4.354, 2.448, 8.827], [2.32, 7.533, 7.91], [6.473, 6.124, 6.242], [8.878, 5.3, 6.489], [1.109, 0.936, 5.405], [4.353, 8.332, 9.662], [0.96, 6.769, 8.385], [9.624, 3.639, 8.659], [4.681, 8.892, 7.135], [5.628, 5.337, 7.392], [1.728, 2.037, 9.005], [3.78, 10.468, 5.326], [7.591, 8.708, 12.814], [9.305, 2.235, 13.269], [1.356, 10.174, 9.995], [5.368, 5.772, 21.289], [6.622, 2.27, 22.87], [5.013, 5.41, 15.826], [6.003, 2.124, 19.273], [8.091, 5.774, 21.475], [5.368, 2.271, 21.288], [5.33, 0.521, 23.245], [0.038, 9.2, 19.146], [5.329, 7.527, 23.244], [4.29, 0.391, 19.654], [5.68, 5.182, 13.663], [6.708, 9.031, 17.217], [0.076, 4.023, 23.236], [9.207, 7.523, 21.763], [1.998, 1.973, 18.368], [9.25, 9.194, 17.576], [4.672, 2.151, 17.815], [3.234, 0.513, 17.904], [10.101, 2.701, 15.14], [6.625, 9.269, 22.87], [6.726, 7.455, 19.343], [2.843, 2.273, 21.484], [5.371, 9.268, 21.287], [9.205, 4.022, 21.762], [0.076, 0.522, 23.237], [6.504, 5.979, 17.361], [8.092, 9.272, 21.476], [4.113, 4.133, 19.68], [4.178, 7.501, 19.699], [3.955, 7.525, 21.774], [5.453, 7.379, 15.168], [7.772, 7.521, 23.293], [2.517, 4.023, 23.296], [1.295, 7.384, 19.372], [5.329, 4.025, 23.245], [7.555, 2.064, 17.916], [7.77, 4.023, 23.289], [1.368, 9.271, 22.87], [9.433, 4.023, 19.638], [0.075, 7.522, 23.237], [3.721, 0.558, 15.989], [6.414, 0.55, 15.771], [5.452, 5.726, 19.176], [1.327, 4.394, 18.715], [0.182, 2.5, 19.027], [0.119, 5.767, 21.28], [6.621, 4.068, 19.248], [1.369, 5.77, 22.869], [6.624, 5.773, 22.87], [9.302, 7.572, 19.617], [6.865, 0.203, 19.208], [6.237, 3.838, 15.982], [9.206, 0.523, 21.764], [2.84, 9.275, 21.484], [2.516, 0.523, 23.299], [2.841, 5.774, 21.483], [0.115, 2.27, 21.282], [7.772, 0.521, 23.292], [3.957, 0.523, 21.776], [9.882, 0.614, 19.475], [7.995, 7.463, 17.699], [7.916, 0.273, 17.17], [5.64, 9.141, 19.201], [3.957, 4.025, 21.773], [1.781, 9.616, 18.259], [2.791, 7.67, 18.14], [3.948, 5.868, 17.64], [0.118, 9.268, 21.282], [8.089, 2.272, 21.476], [1.37, 2.272, 22.868], [2.515, 7.523, 23.298], [0.033, 5.786, 19.2], [0.08, 6.348, 14.278], [3.1, 3.784, 17.98], [7.966, 4.128, 17.397], [10.099, 7.991, 11.935], [3.069, 5.693, 14.618], [10.178, 6.042, 12.21], [9.342, 5.94, 17.621], [1.291, 3.506, 14.346], [3.238, 8.67, 14.404], [4.224, 9.086, 17.65], [3.689, 3.743, 15.986], [10.095, 2.736, 17.134], [6.655, 7.061, 13.633], [5.059, 9.4, 15.745], [1.667, 7.25, 16.622], [8.4, 5.887, 13.182], [1.847, 7.257, 14.778], [4.993, 2.235, 15.708], [3.682, 3.643, 13.002], [7.32, 0.706, 13.756]]}, "run_times": ["melt and quench of 2 cells with the learned potential PET-MAD, 64 runs (164 atoms): 2,049 to 6,253 s each on 4 vCPUs (AMD EPYC, Intel Xeon).", "r²SCAN relaxation in VASP, 128 runs (164 atoms): 1,185 to 4,456 s each on 16 vCPUs (AMD EPYC, Intel Xeon).", "HSE06 single point in VASP, 4 runs (164 atoms): 1,251 to 1,996 s each on 16 vCPUs (AMD EPYC, Intel Xeon)."]}